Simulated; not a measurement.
{"formula": "RhPdZn6", "space_group": "P4/mmm", "property": "Bader charges", "method": {"name": "r²SCAN, with Bader's analysis of the density", "program": "our DFT code", "known_error": "In our tests on over 100 crystals, our DFT code's and VASP's mean charges of an element differed by 0.01 e in the median, and by about 0.3 e at most, in perchlorates, where our DFT code's match a calculation with all the electrons."}, "notes": ["Sites are numbered by element in the order of the structure's list, and are given only where an element's atoms differ by 0.05 e or more.", "A Bader charge is not an oxidation state: in a salt it's usually smaller, and in an alloy it also counts how the atoms share the space.", "Our own script averages the atoms' charges, and gives any maximum of the density on a bond between two like atoms of a non-metal or metalloid to those atoms.", "Electrons between the atoms, as in an electride, count as an atom's unless the density has a maximum there."], "structure": {"cell": {"a": 3.783, "c": 7.635}, "sites": [["Rh", "1a", 0, 0, 0], ["Pd", "1b", 0, 0, 0.5], ["Zn", "1c", 0.5, 0.5, 0], ["Zn", "1d", 0.5, 0.5, 0.5], ["Zn", "4i", 0, 0.5, 0.2465]], "relaxed_in": "r²SCAN", "starting_structure": "a calculated one from the Alexandria database"}, "values": {"mean_charges_e": {"Rh": -0.7, "Pd": -0.62, "Zn": 0.22}, "charges_of_unlike_sites_e": {"Zn1": 0.25, "Zn2": 0.19, "Zn3": 0.22}, "mean_basin_volumes_Å3": {"Rh": 17.5, "Pd": 17.4, "Zn": 12.4}}, "ground_state": {"method": "r²SCAN", "program": "our DFT code", "energy_above_hull_meV_per_atom": 28, "magnetic_order": "none"}, "run_times": {"this_property": ["Our DFT code, r²SCAN single point with Bader charges (8 atoms, 810 k-points): 22 s on 4 vCPUs (AMD EPYC)."]}}